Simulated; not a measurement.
{"formula": "MgCo3MnO8", "space_group": "C2", "property": "lattice thermal conductivity", "of": {"temperature_K": 300}, "method": {"name": "the phonons' Boltzmann equation with three-phonon, four-phonon and isotope scattering but none by spins, and wave-like tunnelling between branches, on forces from r²SCAN+U", "program": "The DFT code, phono3py 4.13 and FourPhonon 1.3, with our own scripts for the force constants", "known_error": "In our test of r²SCAN near 300 K on 44 crystals that are bonded in three dimensions, it lay typically 13% above single crystals' measured values and 50% above polycrystals', and one in ten was off by a factor of 2. None of those was a metal or a magnet, or held hydrogen."}, "notes": ["The conductivity is a mean over directions, for the perfect lattice as it is at 0 K, whether or not that survives to this temperature.", "The force constants were fitted to the forces in 70 randomly displaced supercells, with Born charges found by perturbation theory with PBEsol+U, on the crystal as relaxed in that, with a U of 3.32 eV on Co and 3.9 eV on Mn.", "The strongest bonds set the cubic forces' share, which says little of a loosely held atom.", "The carriers' medians are weighted by the heat that each mode carries, and that of the free path needn't be the product of the other two. These medians follow whichever modes still carry the heat, so more scattering can raise them.", "The carriers' speed along a direction is only its part that way, and the figures that name no direction are of the mean.", "Branches are counted from the lowest at each wavevector.", "The phonons' mesh has 630 wavevectors, and a listed mode's share of the heat is that of all its equivalent wavevectors together. The modes nearest Γ also stand for the longer waves that the mesh misses, so their shares, and those of the lowest frequencies, depend on the mesh.", "Tunnelling between branches is in the conductivity, and is left out of the shares of the heat and of the medians.", "The grains' walls are taken to scatter every phonon. The values by axis within one grain include tunnelling.", "The crystal is taken as perfectly ordered, and any mixing of its elements on one kind of site, as in a solid solution, would usually lower the conductivity, and greatly if their masses differ widely.", "An element's sites are numbered in the order in which the structure lists them.", "The heat capacity and the diffusivity too are the vibrations' alone.", "Wavevectors q are in the reciprocal axes of the conventional cell.", "The remaining notes are on the crystal's structure and ground state.", "In our tests on oxides, the gap in r²SCAN with a U missed measured ones by 0.5 eV on average, and was about as often too wide as too narrow.", "r²SCAN+U can choose the wrong magnetic order, or give one to a crystal that really has none."], "values": {"conductivity_W_per_m_K": 24, "conductivity_by_axis_W_per_m_K": {"a": 33, "b": 34, "c": 19}, "principal_conductivities_W_per_m_K": [4.6, 33, 34], "isotopically_pure_conductivity_W_per_m_K": 24, "conductivity_in_100_nm_grains_W_per_m_K": 15, "conductivity_by_axis_within_one_100_nm_grain_W_per_m_K": {"a": 20, "b": 21, "c": 12}, "frequency_below_which_heat_is_carried_in_100_nm_grains_cm-1": {"50%": 154, "90%": 334}, "percent_of_heat_by_the_lowest_three_branches_in_100_nm_grains": 52, "lattice_thermal_diffusivity_mm2_per_s": 8.6, "isochoric_heat_capacity_MJ_per_m3_K": 2.78, "heat_carriers": {"median_free_path_nm": 43, "median_speed_km_per_s": 4.9, "median_lifetime_ps": 8.9, "percent_of_heat_capacity_that_carries_half_the_heat": 1.8}, "heat_carriers_along_the_best_direction": {"median_speed_km_per_s": 4.3, "median_lifetime_ps": 8.8, "percent_of_heat_capacity_that_carries_half_the_heat": 1.1}, "heat_carriers_along_the_worst_direction": {"median_speed_km_per_s": 2.4, "median_lifetime_ps": 13, "percent_of_heat_capacity_that_carries_half_the_heat": 0.34}, "frequency_below_which_heat_is_carried_cm-1": {"50%": 116, "90%": 315}, "percent_of_heat_by_frequency_cm-1": {"0 to 50": 10, "50 to 100": 33, "100 to 150": 23, "150 to 200": 6, "200 to 250": 9, "250 to 300": 7, "300 to 350": 8, "over 350": 5}, "percent_of_heat_by_branch": {"1": 11, "2": 30, "3": 26, "4": 3, "5": 4, "6": 3, "7 to 39": 23}, "modes_that_carry_the_most_heat": [{"branch": 3, "at": "q = (0, 1/9, 0)", "equivalent_wavevectors": 2, "frequency_cm-1": 56, "speed_km_per_s": 8.5, "lifetime_ps": 77, "percent_of_heat": 3.4}, {"branch": 2, "at": "q = (0, 1/9, 0)", "equivalent_wavevectors": 2, "frequency_cm-1": 35, "speed_km_per_s": 5.3, "lifetime_ps": 190, "percent_of_heat": 3.2}, {"branch": 3, "at": "q = (1/5, 0, −1/7)", "equivalent_wavevectors": 2, "frequency_cm-1": 61, "speed_km_per_s": 8.3, "lifetime_ps": 63, "percent_of_heat": 3.2}, {"branch": 3, "at": "q = (1/5, 1/9, −1/7)", "equivalent_wavevectors": 4, "frequency_cm-1": 82, "speed_km_per_s": 8.2, "lifetime_ps": 37, "percent_of_heat": 3.0}, {"branch": 2, "at": "q = (1/5, 0, −1/7)", "equivalent_wavevectors": 2, "frequency_cm-1": 37, "speed_km_per_s": 5.1, "lifetime_ps": 120, "percent_of_heat": 2.2}, {"branch": 2, "at": "q = (1/5, 1/9, −1/7)", "equivalent_wavevectors": 4, "frequency_cm-1": 51, "speed_km_per_s": 5.2, "lifetime_ps": 63, "percent_of_heat": 2.1}, {"branch": 3, "at": "q = (1/5, 1/9, 0)", "equivalent_wavevectors": 4, "frequency_cm-1": 83, "speed_km_per_s": 8.0, "lifetime_ps": 20, "percent_of_heat": 1.8}, {"branch": 3, "at": "q = (0, 2/9, 1/7)", "equivalent_wavevectors": 4, "frequency_cm-1": 116, "speed_km_per_s": 7.8, "lifetime_ps": 16, "percent_of_heat": 1.0}], "heat_capacity_weighted_anharmonic_linewidth_percent_of_frequency": 0.78, "cubic_forces_at_classical_thermal_displacements_percent_of_harmonic": 13, "four_phonon_percent_of_heat_carrying_phonons_scattering": 8, "tunnelling_percent_of_conductivity": 2}, "structure": {"cell": {"a": 9.68, "b": 5.608, "c": 6.811, "beta": 134.11}, "sites": [["Mg", "2a", 0, 0, 0], ["Co", "2b", 0, 0.7515, 0.5], ["Co", "4c", 0.2395, 0.496, 0.4756], ["Mn", "2b", 0, 0.2427, 0.5], ["O", "4c", 0.0661, 0.2331, 0.2936], ["O", "4c", 0.0677, 0.7589, 0.2967], ["O", "4c", 0.1788, 0.9928, 0.7047], ["O", "4c", 0.1841, 0.4975, 0.6942]], "relaxed_in": "r²SCAN+U (U = 2.3 eV on Co and 1.7 eV on Mn)", "starting_structure": "a calculated one from the Materials Project"}, "ground_state": {"method": "r²SCAN+U", "program": "dft", "energy_above_hull_meV_per_atom": 79, "magnetic_order": "antiferromagnetic"}, "notes_on_the_results": {"notes": ["The direction of the lowest principal value lies 2° from the normal to a and b.", "The forces are those of the antiferromagnetic state that was calculated, at 0 K. Its spins or orbitals then have less symmetry than the crystal, so the fit averages the force constants over their domains, and misses the harmonic forces by 1.0%. Heat that the spins carry is left out, and so is their scattering of phonons. That scattering would lower the lattice's part, above all where the spins are disordered. In our test at 300 K, MnF₂, MnO and MnTe, and NiO and Fe₂O₃ with a U, came out at 0.7 to 1.4 times their measured conductivities, but Cr₂O₃ at 3.4 times.", "The conductivity would be 10% higher without four-phonon scattering, and unchanged in the relaxation-time approximation.", "Our own correction for the longest sound waves, which phono3py's mesh samples poorly, gives 10% of the conductivity.", "By the fitted force constants, the lowest optical mode at Γ is 167 cm⁻¹, moving the atoms mostly along a, with 91% of its kinetic energy on Mg; and the lowest mode of the waves that double the cell, at q = (0, 0, 1/2), is 52 cm⁻¹, moving the atoms mostly along a, with 51% of its kinetic energy on Co (35% on Co2 and 16% on Co1), 34% on O and 15% on Mn. A mode can be low because its atoms are heavy, so these shares needn't show which atom is held most loosely.", "A separate calculation of its harmonic spectrum, by frozen waves, found no imaginary mode at its own wavevectors.", "The remaining notes are on the crystal's structure and ground state.", "Another structure of this formula, one from the Materials Project in space group Cm, lies 11 meV per atom below the crystal."]}, "run_times": {"this_property": ["Drawing of randomly displaced supercells: 2 s on 4 vCPUs (AMD EPYC).", "r²SCAN+U single point, 74 runs (spin-polarised): from 69 s (78 atoms, 9 k-points) to 17 min (130 atoms, 12 k-points) on 16 vCPUs, summing to 6.8 h.", "PBEsol+U single point, 2 runs (26 atoms, 32 k-points, spin-polarised): 41 to 87 s each on 4 vCPUs (Intel Xeon).", "PBEsol+U single point, 2 runs (26 atoms, spin-polarised): 67 s (192 k-points) and 72 s (168 k-points) on 16 vCPUs (Intel Xeon).", "PBEsol+U search for the lowest filling of the orbitals (26 atoms, 12 k-points, spin-polarised, light settings): 8.5 min on 4 vCPUs (Intel Xeon).", "PBEsol+U relaxation (26 atoms, 80 k-points, spin-polarised, 5 steps): 2.0 min on 16 vCPUs (Intel Xeon).", "PBEsol+U single point with band energies, 2 runs (26 atoms, 168 k-points, spin-polarised): 82 s (bands at 68 k-points) and 3.1 min (bands at 271 k-points) on 16 vCPUs (Intel Xeon).", "PBEsol+U DFPT permittivity and Born charges with their ground state (26 atoms, 100 k-points, further k-points of its own for the field's response, spin-polarised): 3.9 min on 16 vCPUs (Intel Xeon).", "phono3py and FourPhonon, phonon Boltzmann transport with three-phonon scattering and randomly sampled four-phonon processes, after a fit of force constants to given forces (13 atoms, 630 three-phonon q-points): 9.9 min on 16 vCPUs (AMD EPYC).", "Together these used 115 vCPU-hours."]}}